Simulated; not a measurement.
{"series": "exchange with a surface group, as the site's atoms change (reaction: BH₃(g) + Cl* → BH₂* + HCl(g); crystal: Si; face: (001)-2×1; cover of the other sites: Cl)", "what_changes": "the site's atoms", "about": "These values are gathered from the members' own records, and the series may have further members that aren't given here. A pair of members is compared in the methods that have both. The methods disagree on it if two put it in opposite orders, each by more than any stated margin, and it's otherwise too close to tell if one is within that margin. Signs are counted likewise. A percentage is null where the mean size is within the margin. Agreement between methods doesn't show that they're right.", "quantities": [{"quantity": "the barrier from the lowest earlier minimum on the surface to the saddle, in eV", "methods_and_checks": ["Plane-wave PAW DFT on slabs in VASP 6.6.1, with no zero-point terms. A learned potential proposed the structures, r²SCAN+rVV10 converged them, and any other method is a single point on those. This sort of step hasn't been checked against measurements. Where 17 of our saddles' energies from the gas were set against experiments, mostly for small molecules on silicon and metals, r²SCAN+rVV10 was off by 0.38 eV on average (70% of their mean size), and too low in 16. On the same structures the error was 0.30 eV (55%) in rev-vdW-DF2, 0.28 eV (51%) in RPBE. These checks, and any counts of repeated searches, are from calculations in our DFT code, another code. On our DFT code's structures for 81 cases, VASP's barriers and energies differed from that code's by a mean 0.016 eV in r²SCAN+rVV10 (1.4% of their mean size), by 0.009 eV or less in HSE06-D3(BJ) and RPBE (under 1%), and by 0.031 eV in rev-vdW-DF2 (3%). In the 38 quickest of 64 cases that were repeated whole, r²SCAN+rVV10's values differed by a median 0.013 eV (1%). But three of those searches ended with another path or site, and had values up to fourfold, or 1.5 eV, apart. RPBE has no dispersion term, so can put a state that dispersion binds, as it does a large adsorbed molecule, far too high. The methods' agreement is therefore also counted without it. A value “on a cluster” is a hybrid's on the slab, corrected to the named method on a cluster that is cut from it, and so isn't independent of that hybrid's."], "members": [{"member": "at a surface Ge atom next to Si", "r²SCAN+rVV10": 1.75, "CCSD(T) on a cluster": 2.03, "HSE06-D3(BJ)": 1.76, "rev-vdW-DF2": 1.61, "RPBE": 1.97, "ωB97M-V on a cluster": 2.01}, {"member": "at a surface Si atom", "r²SCAN+rVV10": 1.77, "CCSD(T) on a cluster": 2.13, "HSE06-D3(BJ)": 1.75, "rev-vdW-DF2": 1.61, "RPBE": 2.07, "ωB97M-V on a cluster": 2.08}], "agreement": {"margin": 0.03, "all methods but CCSD(T) on a cluster and RPBE and ωB97M-V on a cluster": {"on_each_member's_sign": {"agree": 2, "disagree": 0}, "on_each_pair's_order": {"agree": 0, "disagree": 0, "too_close_to_tell": 1}}, "all methods": {"on_each_member's_sign": {"agree": 2, "disagree": 0}, "on_each_pair's_order": {"agree": 0, "disagree": 0, "too_close_to_tell": 1}}, "HSE06-D3(BJ) against r²SCAN+rVV10": {"on_each_member's_sign": {"agree": 2, "disagree": 0}, "on_each_pair's_order": {"agree": 0, "disagree": 0, "too_close_to_tell": 1}, "mean_difference": -0.005, "mean_absolute_difference_as_percent_of_the_mean_size": 0.9, "mean_absolute_difference_in_changes_between_members_as_percent_of_their_mean_size": null}, "rev-vdW-DF2 against r²SCAN+rVV10": {"on_each_member's_sign": {"agree": 2, "disagree": 0}, "on_each_pair's_order": {"agree": 0, "disagree": 0, "too_close_to_tell": 1}, "mean_difference": -0.15, "mean_absolute_difference_as_percent_of_the_mean_size": 8.5, "mean_absolute_difference_in_changes_between_members_as_percent_of_their_mean_size": null}, "CCSD(T) on a cluster against r²SCAN+rVV10": {"on_each_member's_sign": {"agree": 2, "disagree": 0}, "on_each_pair's_order": {"agree": 0, "disagree": 0, "too_close_to_tell": 1}, "mean_difference": 0.32, "mean_absolute_difference_as_percent_of_the_mean_size": 18.2, "mean_absolute_difference_in_changes_between_members_as_percent_of_their_mean_size": null}, "RPBE against r²SCAN+rVV10": {"on_each_member's_sign": {"agree": 2, "disagree": 0}, "on_each_pair's_order": {"agree": 0, "disagree": 0, "too_close_to_tell": 1}, "mean_difference": 0.26, "mean_absolute_difference_as_percent_of_the_mean_size": 14.8, "mean_absolute_difference_in_changes_between_members_as_percent_of_their_mean_size": null}, "ωB97M-V on a cluster against r²SCAN+rVV10": {"on_each_member's_sign": {"agree": 2, "disagree": 0}, "on_each_pair's_order": {"agree": 0, "disagree": 0, "too_close_to_tell": 1}, "mean_difference": 0.285, "mean_absolute_difference_as_percent_of_the_mean_size": 16.2, "mean_absolute_difference_in_changes_between_members_as_percent_of_their_mean_size": null}}}, {"quantity": "the largest rise on the whole way from the reactants to the products, any desorption included, in eV", "methods_and_checks": ["Plane-wave PAW DFT on slabs in VASP 6.6.1, with no zero-point terms. A learned potential proposed the structures, r²SCAN+rVV10 converged them, and any other method is a single point on those. This sort of step hasn't been checked against measurements. Where 17 of our saddles' energies from the gas were set against experiments, mostly for small molecules on silicon and metals, r²SCAN+rVV10 was off by 0.38 eV on average (70% of their mean size), and too low in 16. On the same structures the error was 0.30 eV (55%) in rev-vdW-DF2, 0.28 eV (51%) in RPBE. These checks, and any counts of repeated searches, are from calculations in our DFT code, another code. On our DFT code's structures for 81 cases, VASP's barriers and energies differed from that code's by a mean 0.016 eV in r²SCAN+rVV10 (1.4% of their mean size), by 0.009 eV or less in HSE06-D3(BJ) and RPBE (under 1%), and by 0.031 eV in rev-vdW-DF2 (3%). In the 38 quickest of 64 cases that were repeated whole, r²SCAN+rVV10's values differed by a median 0.013 eV (1%). But three of those searches ended with another path or site, and had values up to fourfold, or 1.5 eV, apart. RPBE has no dispersion term, so can put a state that dispersion binds, as it does a large adsorbed molecule, far too high. The methods' agreement is therefore also counted without it. A value “on a cluster” is a hybrid's on the slab, corrected to the named method on a cluster that is cut from it, and so isn't independent of that hybrid's."], "members": [{"member": "at a surface Ge atom next to Si", "r²SCAN+rVV10": 1.75, "CCSD(T) on a cluster": 2.03, "HSE06-D3(BJ)": 1.76, "rev-vdW-DF2": 1.61, "RPBE": 2.1, "ωB97M-V on a cluster": 2.01}, {"member": "at a surface Si atom", "r²SCAN+rVV10": 1.77, "CCSD(T) on a cluster": 2.13, "HSE06-D3(BJ)": 1.75, "rev-vdW-DF2": 1.61, "RPBE": 2.19, "ωB97M-V on a cluster": 2.08}], "agreement": {"margin": 0.03, "all methods but CCSD(T) on a cluster and RPBE and ωB97M-V on a cluster": {"on_each_member's_sign": {"agree": 2, "disagree": 0}, "on_each_pair's_order": {"agree": 0, "disagree": 0, "too_close_to_tell": 1}}, "all methods": {"on_each_member's_sign": {"agree": 2, "disagree": 0}, "on_each_pair's_order": {"agree": 0, "disagree": 0, "too_close_to_tell": 1}}, "HSE06-D3(BJ) against r²SCAN+rVV10": {"on_each_member's_sign": {"agree": 2, "disagree": 0}, "on_each_pair's_order": {"agree": 0, "disagree": 0, "too_close_to_tell": 1}, "mean_difference": -0.005, "mean_absolute_difference_as_percent_of_the_mean_size": 0.9, "mean_absolute_difference_in_changes_between_members_as_percent_of_their_mean_size": null}, "rev-vdW-DF2 against r²SCAN+rVV10": {"on_each_member's_sign": {"agree": 2, "disagree": 0}, "on_each_pair's_order": {"agree": 0, "disagree": 0, "too_close_to_tell": 1}, "mean_difference": -0.15, "mean_absolute_difference_as_percent_of_the_mean_size": 8.5, "mean_absolute_difference_in_changes_between_members_as_percent_of_their_mean_size": null}, "CCSD(T) on a cluster against r²SCAN+rVV10": {"on_each_member's_sign": {"agree": 2, "disagree": 0}, "on_each_pair's_order": {"agree": 0, "disagree": 0, "too_close_to_tell": 1}, "mean_difference": 0.32, "mean_absolute_difference_as_percent_of_the_mean_size": 18.2, "mean_absolute_difference_in_changes_between_members_as_percent_of_their_mean_size": null}, "RPBE against r²SCAN+rVV10": {"on_each_member's_sign": {"agree": 2, "disagree": 0}, "on_each_pair's_order": {"agree": 0, "disagree": 0, "too_close_to_tell": 1}, "mean_difference": 0.385, "mean_absolute_difference_as_percent_of_the_mean_size": 21.9, "mean_absolute_difference_in_changes_between_members_as_percent_of_their_mean_size": null}, "ωB97M-V on a cluster against r²SCAN+rVV10": {"on_each_member's_sign": {"agree": 2, "disagree": 0}, "on_each_pair's_order": {"agree": 0, "disagree": 0, "too_close_to_tell": 1}, "mean_difference": 0.285, "mean_absolute_difference_as_percent_of_the_mean_size": 16.2, "mean_absolute_difference_in_changes_between_members_as_percent_of_their_mean_size": null}}}, {"quantity": "the saddle's energy from the gas, in eV", "methods_and_checks": ["Plane-wave PAW DFT on slabs in VASP 6.6.1, with no zero-point terms. A learned potential proposed the structures, r²SCAN+rVV10 converged them, and any other method is a single point on those. This sort of step hasn't been checked against measurements. Where 17 of our saddles' energies from the gas were set against experiments, mostly for small molecules on silicon and metals, r²SCAN+rVV10 was off by 0.38 eV on average (70% of their mean size), and too low in 16. On the same structures the error was 0.30 eV (55%) in rev-vdW-DF2, 0.28 eV (51%) in RPBE. These checks, and any counts of repeated searches, are from calculations in our DFT code, another code. On our DFT code's structures for 81 cases, VASP's barriers and energies differed from that code's by a mean 0.016 eV in r²SCAN+rVV10 (1.4% of their mean size), by 0.009 eV or less in HSE06-D3(BJ) and RPBE (under 1%), and by 0.031 eV in rev-vdW-DF2 (3%). In the 38 quickest of 64 cases that were repeated whole, r²SCAN+rVV10's values differed by a median 0.013 eV (1%). But three of those searches ended with another path or site, and had values up to fourfold, or 1.5 eV, apart. RPBE has no dispersion term, so can put a state that dispersion binds, as it does a large adsorbed molecule, far too high. The methods' agreement is therefore also counted without it. A value “on a cluster” is a hybrid's on the slab, corrected to the named method on a cluster that is cut from it, and so isn't independent of that hybrid's."], "members": [{"member": "at a surface Ge atom next to Si", "r²SCAN+rVV10": 1.43, "CCSD(T) on a cluster": 1.81, "HSE06-D3(BJ)": 1.42, "rev-vdW-DF2": 1.28, "RPBE": 2.1, "ωB97M-V on a cluster": 1.75}, {"member": "at a surface Si atom", "r²SCAN+rVV10": 1.56, "CCSD(T) on a cluster": 1.97, "HSE06-D3(BJ)": 1.52, "rev-vdW-DF2": 1.39, "RPBE": 2.19, "ωB97M-V on a cluster": 1.89}], "agreement": {"margin": 0.03, "all methods but CCSD(T) on a cluster and RPBE and ωB97M-V on a cluster": {"on_each_member's_sign": {"agree": 2, "disagree": 0}, "on_each_pair's_order": {"agree": 1, "disagree": 0}}, "all methods": {"on_each_member's_sign": {"agree": 2, "disagree": 0}, "on_each_pair's_order": {"agree": 1, "disagree": 0}}, "HSE06-D3(BJ) against r²SCAN+rVV10": {"on_each_member's_sign": {"agree": 2, "disagree": 0}, "on_each_pair's_order": {"agree": 1, "disagree": 0}, "mean_difference": -0.025, "mean_absolute_difference_as_percent_of_the_mean_size": 1.7, "mean_absolute_difference_in_changes_between_members_as_percent_of_their_mean_size": 23.1}, "rev-vdW-DF2 against r²SCAN+rVV10": {"on_each_member's_sign": {"agree": 2, "disagree": 0}, "on_each_pair's_order": {"agree": 1, "disagree": 0}, "mean_difference": -0.16, "mean_absolute_difference_as_percent_of_the_mean_size": 10.7, "mean_absolute_difference_in_changes_between_members_as_percent_of_their_mean_size": 15.4}, "CCSD(T) on a cluster against r²SCAN+rVV10": {"on_each_member's_sign": {"agree": 2, "disagree": 0}, "on_each_pair's_order": {"agree": 1, "disagree": 0}, "mean_difference": 0.395, "mean_absolute_difference_as_percent_of_the_mean_size": 26.4, "mean_absolute_difference_in_changes_between_members_as_percent_of_their_mean_size": 23.1}, "RPBE against r²SCAN+rVV10": {"on_each_member's_sign": {"agree": 2, "disagree": 0}, "on_each_pair's_order": {"agree": 1, "disagree": 0}, "mean_difference": 0.65, "mean_absolute_difference_as_percent_of_the_mean_size": 43.5, "mean_absolute_difference_in_changes_between_members_as_percent_of_their_mean_size": 30.8}, "ωB97M-V on a cluster against r²SCAN+rVV10": {"on_each_member's_sign": {"agree": 2, "disagree": 0}, "on_each_pair's_order": {"agree": 1, "disagree": 0}, "mean_difference": 0.325, "mean_absolute_difference_as_percent_of_the_mean_size": 21.7, "mean_absolute_difference_in_changes_between_members_as_percent_of_their_mean_size": 7.7}}}, {"quantity": "the adsorption energy, in eV", "methods_and_checks": ["Plane-wave PAW DFT on slabs in VASP 6.6.1, with no zero-point terms. A learned potential proposed the structures, r²SCAN+rVV10 converged them, and any other method is a single point on those. This sort of step hasn't been checked against measurements. Where 17 of our saddles' energies from the gas were set against experiments, mostly for small molecules on silicon and metals, r²SCAN+rVV10 was off by 0.38 eV on average (70% of their mean size), and too low in 16. On the same structures the error was 0.30 eV (55%) in rev-vdW-DF2, 0.28 eV (51%) in RPBE. These checks, and any counts of repeated searches, are from calculations in our DFT code, another code. On our DFT code's structures for 81 cases, VASP's barriers and energies differed from that code's by a mean 0.016 eV in r²SCAN+rVV10 (1.4% of their mean size), by 0.009 eV or less in HSE06-D3(BJ) and RPBE (under 1%), and by 0.031 eV in rev-vdW-DF2 (3%). In the 38 quickest of 64 cases that were repeated whole, r²SCAN+rVV10's values differed by a median 0.013 eV (1%). But three of those searches ended with another path or site, and had values up to fourfold, or 1.5 eV, apart. RPBE has no dispersion term, so can put a state that dispersion binds, as it does a large adsorbed molecule, far too high. The methods' agreement is therefore also counted without it. A value “on a cluster” is a hybrid's on the slab, corrected to the named method on a cluster that is cut from it, and so isn't independent of that hybrid's."], "members": [{"member": "at a surface Ge atom next to Si", "r²SCAN+rVV10": -0.32, "CCSD(T) on a cluster": -0.21, "HSE06-D3(BJ)": -0.34, "rev-vdW-DF2": -0.33, "RPBE": 0.13, "ωB97M-V on a cluster": -0.26}, {"member": "at a surface Si atom", "r²SCAN+rVV10": -0.22, "CCSD(T) on a cluster": -0.16, "HSE06-D3(BJ)": -0.23, "rev-vdW-DF2": -0.22, "RPBE": 0.11, "ωB97M-V on a cluster": -0.19}], "agreement": {"margin": 0.03, "all methods but CCSD(T) on a cluster and RPBE and ωB97M-V on a cluster": {"on_each_member's_sign": {"agree": 2, "disagree": 0}, "on_each_pair's_order": {"agree": 1, "disagree": 0}}, "all methods": {"on_each_member's_sign": {"agree": 0, "disagree": 2}, "on_each_pair's_order": {"agree": 0, "disagree": 0, "too_close_to_tell": 1}}, "HSE06-D3(BJ) against r²SCAN+rVV10": {"on_each_member's_sign": {"agree": 2, "disagree": 0}, "on_each_pair's_order": {"agree": 1, "disagree": 0}, "mean_difference": -0.015, "mean_absolute_difference_as_percent_of_the_mean_size": 5.6, "mean_absolute_difference_in_changes_between_members_as_percent_of_their_mean_size": 10.0}, "rev-vdW-DF2 against r²SCAN+rVV10": {"on_each_member's_sign": {"agree": 2, "disagree": 0}, "on_each_pair's_order": {"agree": 1, "disagree": 0}, "mean_difference": -0.005, "mean_absolute_difference_as_percent_of_the_mean_size": 1.9, "mean_absolute_difference_in_changes_between_members_as_percent_of_their_mean_size": 10.0}, "CCSD(T) on a cluster against r²SCAN+rVV10": {"on_each_member's_sign": {"agree": 2, "disagree": 0}, "on_each_pair's_order": {"agree": 1, "disagree": 0}, "mean_difference": 0.085, "mean_absolute_difference_as_percent_of_the_mean_size": 31.5, "mean_absolute_difference_in_changes_between_members_as_percent_of_their_mean_size": 50.0}, "RPBE against r²SCAN+rVV10": {"on_each_member's_sign": {"agree": 0, "disagree": 2}, "on_each_pair's_order": {"agree": 0, "disagree": 0, "too_close_to_tell": 1}, "mean_difference": 0.39, "mean_absolute_difference_as_percent_of_the_mean_size": 144.4, "mean_absolute_difference_in_changes_between_members_as_percent_of_their_mean_size": 120.0}, "ωB97M-V on a cluster against r²SCAN+rVV10": {"on_each_member's_sign": {"agree": 2, "disagree": 0}, "on_each_pair's_order": {"agree": 1, "disagree": 0}, "mean_difference": 0.045, "mean_absolute_difference_as_percent_of_the_mean_size": 16.7, "mean_absolute_difference_in_changes_between_members_as_percent_of_their_mean_size": 30.0}}}, {"quantity": "the reaction energy, in eV", "methods_and_checks": ["Plane-wave PAW DFT on slabs in VASP 6.6.1, with no zero-point terms. A learned potential proposed the structures, r²SCAN+rVV10 converged them, and any other method is a single point on those. This sort of step hasn't been checked against measurements. Where 17 of our saddles' energies from the gas were set against experiments, mostly for small molecules on silicon and metals, r²SCAN+rVV10 was off by 0.38 eV on average (70% of their mean size), and too low in 16. On the same structures the error was 0.30 eV (55%) in rev-vdW-DF2, 0.28 eV (51%) in RPBE. These checks, and any counts of repeated searches, are from calculations in our DFT code, another code. On our DFT code's structures for 81 cases, VASP's barriers and energies differed from that code's by a mean 0.016 eV in r²SCAN+rVV10 (1.4% of their mean size), by 0.009 eV or less in HSE06-D3(BJ) and RPBE (under 1%), and by 0.031 eV in rev-vdW-DF2 (3%). In the 38 quickest of 64 cases that were repeated whole, r²SCAN+rVV10's values differed by a median 0.013 eV (1%). But three of those searches ended with another path or site, and had values up to fourfold, or 1.5 eV, apart. RPBE has no dispersion term, so can put a state that dispersion binds, as it does a large adsorbed molecule, far too high. The methods' agreement is therefore also counted without it. A value “on a cluster” is a hybrid's on the slab, corrected to the named method on a cluster that is cut from it, and so isn't independent of that hybrid's."], "members": [{"member": "at a surface Ge atom next to Si", "r²SCAN+rVV10": 0.38, "CCSD(T) on a cluster": 0.38, "HSE06-D3(BJ)": 0.36, "rev-vdW-DF2": 0.35, "RPBE": 0.33, "ωB97M-V on a cluster": 0.44}, {"member": "at a surface Si atom", "r²SCAN+rVV10": 0.7, "CCSD(T) on a cluster": 0.73, "HSE06-D3(BJ)": 0.67, "rev-vdW-DF2": 0.65, "RPBE": 0.62, "ωB97M-V on a cluster": 0.79}], "agreement": {"margin": 0.03, "all methods but CCSD(T) on a cluster and RPBE and ωB97M-V on a cluster": {"on_each_member's_sign": {"agree": 2, "disagree": 0}, "on_each_pair's_order": {"agree": 1, "disagree": 0}}, "all methods": {"on_each_member's_sign": {"agree": 2, "disagree": 0}, "on_each_pair's_order": {"agree": 1, "disagree": 0}}, "HSE06-D3(BJ) against r²SCAN+rVV10": {"on_each_member's_sign": {"agree": 2, "disagree": 0}, "on_each_pair's_order": {"agree": 1, "disagree": 0}, "mean_difference": -0.025, "mean_absolute_difference_as_percent_of_the_mean_size": 4.6, "mean_absolute_difference_in_changes_between_members_as_percent_of_their_mean_size": 3.1}, "rev-vdW-DF2 against r²SCAN+rVV10": {"on_each_member's_sign": {"agree": 2, "disagree": 0}, "on_each_pair's_order": {"agree": 1, "disagree": 0}, "mean_difference": -0.04, "mean_absolute_difference_as_percent_of_the_mean_size": 7.4, "mean_absolute_difference_in_changes_between_members_as_percent_of_their_mean_size": 6.2}, "CCSD(T) on a cluster against r²SCAN+rVV10": {"on_each_member's_sign": {"agree": 2, "disagree": 0}, "on_each_pair's_order": {"agree": 1, "disagree": 0}, "mean_difference": 0.015, "mean_absolute_difference_as_percent_of_the_mean_size": 2.8, "mean_absolute_difference_in_changes_between_members_as_percent_of_their_mean_size": 9.4}, "RPBE against r²SCAN+rVV10": {"on_each_member's_sign": {"agree": 2, "disagree": 0}, "on_each_pair's_order": {"agree": 1, "disagree": 0}, "mean_difference": -0.065, "mean_absolute_difference_as_percent_of_the_mean_size": 12.0, "mean_absolute_difference_in_changes_between_members_as_percent_of_their_mean_size": 9.4}, "ωB97M-V on a cluster against r²SCAN+rVV10": {"on_each_member's_sign": {"agree": 2, "disagree": 0}, "on_each_pair's_order": {"agree": 1, "disagree": 0}, "mean_difference": 0.075, "mean_absolute_difference_as_percent_of_the_mean_size": 13.9, "mean_absolute_difference_in_changes_between_members_as_percent_of_their_mean_size": 9.4}}}]}